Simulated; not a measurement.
{"formula": "K2Mg2BiSb", "space_group": "P4mm", "property": "effective masses", "method": {"name": "r²SCAN+rVV10 without spin–orbit coupling or phonons, as the bare bands' conductivity masses, averaged over each edge's carriers at 300 K", "program": "The DFT code and BoltzTraP2 26.3.1", "known_error": "Without spin–orbit coupling, masses in compounds of Tl, Pb, Bi, Po or At can be far off, and in our tests on two lead chalcogenides were about four times the measured ones or more."}, "notes": ["A carrier's mass is the harmonic mean over directions.", "The distance to the next band is the least at one k-point, among the states within 0.1 eV of the edge.", "Spin–orbit coupling on its heavy atoms can change the masses markedly.", "Spin–orbit coupling splits a degenerate valence top, and can make the holes' density-of-states mass lighter.", "Values are capped at 50 mₑ. A heavier mass is only rough, and the interpolation's noise can make it far too light.", "The remaining notes are on the crystal's structure and ground state.", "Without spin–orbit coupling, the gap in r²SCAN+rVV10 of a compound of Pb, Bi or Po can be far wider than the real one, as it is in PbTe and Bi₂Te₃.", "With spin–orbit coupling a gap in r²SCAN+rVV10 is usually too narrow, so it needn't be nearer the real one than the gap without."], "values": {"electron_mass_mₑ": 0.14, "electron_masses_by_direction_mₑ": {"in the ab plane": 0.14, "along c": 0.16}, "electron_density_of_states_mass_mₑ": 0.14, "effective_density_of_conduction_states_at_300_K_per_cm3": 1.3e+18, "conduction_bottom_at": "Γ", "distance_to_the_next_conduction_band_eV": 0.13, "hole_mass_mₑ": 0.57, "hole_masses_by_direction_mₑ": {"in the ab plane": 0.38, "along c": "over 50"}, "hole_density_of_states_mass_mₑ": 3.7, "effective_density_of_valence_states_at_300_K_per_cm3": 1.8e+20, "valence_top_at": "Z", "distance_to_the_next_valence_band_eV": 0.0}, "structure": {"cell": {"a": 4.837, "c": 8.251}, "sites": [["K", "1a", 0, 0, 0], ["K", "1b", 0.5, 0.5, 0.2964], ["Mg", "2c", 0.5, 0, 0.6533], ["Bi", "1a", 0, 0, 0.4445], ["Sb", "1b", 0.5, 0.5, 0.8524]], "relaxed_in": "r²SCAN+rVV10", "starting_structure": "a calculated one from the Open Quantum Materials Database"}, "ground_state": {"method": "r²SCAN+rVV10", "program": "dft", "energy_above_hull_meV_per_atom": 1, "magnetic_order": "none"}, "notes_on_the_results": {"notes": ["The valence band comes within 0.02 eV of its top at Γ too.", "Holes, whose edge lies at Z: 0.38 mₑ in the ab plane and over 100 along c, with a harmonic mean of 0.57. Their band comes within 0.02 eV of that edge at Γ, where the gap counts as direct. Their density-of-states mass, with all bands and valleys, is 3.67 mₑ. Two bands meet at the edge, to within 5 meV."]}, "run_times": {"this_property": ["r²SCAN+rVV10 single point with band energies, 2 runs (6 atoms, 75 k-points): 9 s (bands at 1 k-point) and 17 s (bands at 40 k-points) on 4 vCPUs (Intel Xeon).", "r²SCAN+rVV10 single point with band energies, 5 runs (6 atoms, 75 k-points): from 7 s (bands at 146 k-points) to 15 s (bands at 320 k-points) on 16 vCPUs (Intel Xeon), summing to 57 s.", "BoltzTraP2, band interpolation and Boltzmann transport (6 atoms, 5 bands, 661 irreducible k-points): 16 s on 4 vCPUs (AMD EPYC).", "Together these used 18 vCPU-minutes."]}}